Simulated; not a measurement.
{"formula": "KU2Se6", "space_group": "Immm", "property": "electric field gradients and quadrupole couplings", "method": {"name": "r²SCAN+rVV10", "program": "dft", "known_error": "In our tests on 74 crystals, none a known magnet or with a U, 83 quadrupole couplings lay typically 10% from the measured ones, but small ones can be far off, and in four salts with nearly degenerate d orbitals Fe's Mössbauer splittings were mostly 1.6 to 3 times too large."}, "notes": ["The gradients are for atoms at rest. Vzz is the tensor's principal value of largest size. A coupling is the size of eQVzz/h, for the isotope's tabulated quadrupole moment Q (Stone, IAEA, INDC(NDS)-0833, 2021). A site's number counts its element's sites in the structure's order.", "Spin–orbit coupling is left out, which can move the gradients at and beside U. In our tests it moved some heavy elements' by next to nothing, and Bi's in Bi₂Se₃ by over half.", "The gradients are those of the magnetic state, whose order, uneven filling of the orbitals or slight distortion can give a site a gradient or an asymmetry that the structure's symmetry forbids. Where it makes a site's atoms differ, the largest is given. An NQR line leaves out the hyperfine field of that order, which would split it.", "The remaining notes are on the crystal's structure and ground state.", "A partly filled 5f shell has several states in r²SCAN, and a calculation can end in one that is up to 0.1 eV per atom above the lowest, with another gap and another ranking of the magnetic orders.", "The ground state's moments on uranium are the spins alone, without the orbital moments that spin–orbit coupling brings. The real moments on uranium, and their order, may be quite different, or they may vanish.", "r²SCAN puts the filled 5f levels of uranium too high and the empty ones too low, which can close a gap, and then makes its magnetic order unreliable.", "r²SCAN+rVV10 can give a metal moments that are too large, or that the real one lacks, and can choose the wrong order."], "caution": "Some of these results are doubtful; see the notes after them.", "structure": {"cell": {"a": 4.084, "b": 5.503, "c": 21.711}, "sites": [["K", "2a", 0, 0, 0], ["U", "4j", 0.5, 0, 0.3218], ["Se", "4i", 0, 0, 0.228], ["Se", "8l", 0, 0.2447, 0.3967]], "relaxed_in": "r²SCAN+rVV10", "starting_structure": "a measured one from the Crystallography Open Database"}, "values": {"sites": {"K": {"Vzz_1e21_V_per_m2": -0.63, "asymmetry": 0.96, "Vzz_axis": "along c", "isotope": "39K", "quadrupole_coupling_size_MHz": 0.913, "highest_NQR_line_MHz": 0.522}, "U": {"Vzz_1e21_V_per_m2": null}, "Se1": {"Vzz_1e21_V_per_m2": 1.0, "asymmetry": 0.26}, "Se2": {"Vzz_1e21_V_per_m2": 41.3, "asymmetry": 0.08}}}, "ground_state": {"method": "r²SCAN+rVV10", "program": "dft", "energy_above_hull_meV_per_atom": 0, "magnetic_order": "ferromagnetic", "kind_of_order_is_decided_in_this_method": false}, "notes_on_the_results": {"notes": ["In 10²¹ V/m², Vzz comes out as +14.0 (asymmetry 0.78) at U. That isn't given as a value, since the f shell may be partly filled, and this calculation can't be relied on for which of its orbitals are filled.", "At Se1 and Se2, a coarser mesh of k-points may change the gradient by up to a quarter, or by 0.04 × 10²¹ V/m² where it is small.", "Where the asymmetry is near 1, Vzz's sign and axis say little.", "The remaining notes are on the crystal's structure and ground state.", "The magnetic order is undecided, since the lowest states are too close to rank with confidence.", "Spin–orbit coupling takes the ground state's density of states at the Fermi level from 0.12 to 0.16 per eV per atom."]}, "run_times": {"this_property": ["r²SCAN+rVV10 single point with electric field gradients, 2 runs (9 atoms, spin-polarised): 83 s (960 k-points) and 2.2 min (1,600 k-points) on 16 vCPUs (AMD EPYC)."]}}